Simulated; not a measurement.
{"subject": "A step of wet etching: the Si–N bond of Si(NH₂)₂F–NHSiH₃, attacked in water by H₃PO₄, with no further water molecules", "context": "The cluster is a free molecule that stands for one site of silicon nitride, with no lattice to hold it. The etchant is met in hot phosphoric acid. Clusters and etchants are crossed systematically, so this needn't be a workable etch, and one step's rate isn't a film's etch rate.", "cluster_smiles": "N[Si:1](N)(F)[NH:2][SiH3]", "etchant_smiles": "[OH:3]P(O)(O)=O", "numbered_atoms": "1 is the centre, 2 leaves it, and 3 or an atom like it attacks. Protons on N, O, S and halogens are free to move, so the names are of the starting forms.", "total_charge": 0, "method": {"search": "A learned potential (OrbMol-v2), with a correction for the solvent that we fitted to DFT, searched at random for the complexes, intermediates and saddles, with protons passing directly or by way of the other molecules. It kept only paths on which the named etchant breaks the named bond, though a water may bind the centre too, and which leave the cluster's other bonds whole. So an attack by another of the molecules, on another bond or on a capping group may be faster. Most of that search ran on a quicker network that we taught to copy the potential, which then refined the lowest. All structures are closed shells, so no path by way of radicals, or of the solid's own electrons and holes, was searched.", "structures_and_vibrations": "B3LYP-D4 in PySCF, in a C-PCM continuum of water with SMD's radii (but at least 2 Å for metals), then converged the lowest candidates, followed each saddle downhill to both its ends by relaxations in short steps, and gave the vibrations, by differences of its forces. Its basis is def2-SVP on H to F, and def2-TZVP on heavier atoms without the main groups' f functions, with diffuse functions on N, chalcogens and halogens. Every structure, vibration and energy here is from DFT or beyond. ", "energies": "Final energies are single points by PySCF, in the def2-TZVPD basis with density fitting, in SMD's continuum of water at 25 °C, with SMD18's radii for Br and I and at least 2 Å for each metal. Elements past Kr have def2's scalar-relativistic core potentials, and there is no other relativity, no spin–orbit coupling and no counterpoise correction. The second continuum is C-PCM, with 1.2 times the van der Waals radii (1.32 Å for H, and at least 2.4 Å for metals) and no surface tensions. The values in a vacuum are on the same structures. There most ions with two or more negative charges don't bind their last electrons, which only the basis holds in. CCSD(T) is a composite estimate of its basis limit in a vacuum, with ωB97M-V's solvation energy added: Hartree–Fock in quadruple zeta, MP2's correlation extrapolated from triple and quadruple zeta (both by PySCF), and Psi4's DLPNO-CCSD(T) less its local MP2 in triple zeta, with its normal cut-offs, but for a tight one on pairs and looser ones on triples. The bases are jun-cc-pV(n+d)Z for H, B to F and Al to Cl, cc-pwCVnZ for the d block, and aug-cc-pwCVnZ less its highest diffuse shell for the heavier p block, with core potentials from Cu on. The d block's outer cores and the heavier p block's d shells are correlated, and other cores are frozen. On 14 small reactions of ours, the local approximation was 0.014 eV (0.6% of their mean size) from canonical CCSD(T) on average, and at most 0.04 eV (3%), and bound every complex a little too weakly.", "charges_and_bond_orders": "Charges, Wiberg's bond orders (both in intrinsic atomic orbitals) and frontier levels are ωB97M-V's in SMD. Atoms are numbered by their lines in that point's own structure, and angles are in degrees.", "free_energies": "A free energy adds to each method's energy the zero-point and thermal terms of a rigid rotor and harmonic oscillator, with Grimme's free-rotor entropy for soft modes, at 1 mol/L. Each state is the lowest arrangement that was found for it, with no symmetry number or entropy of conformers, so values are for one bond. Changes of conformer and of hydrogen bonds, the moves of protons away from an intermediate's centre or within the reactants' and products' complexes, and a metal's uptake of water are all taken to be fast.", "barriers_and_rates": "The barrier is the largest rise in free energy along the path, from the separate reactants, their complex, or any intermediate that is reached before that rise's top. B3LYP-D4, with estimated thermal terms, judges which minima off the path are so reached. But where such a minimum seemed deep enough to raise the barrier, and its way in lay within about 30 kJ/mol of that top, ωB97M-V at 25 °C settles it for all methods. Every method's barrier is along the path that is lowest by ωB97M-V, which needn't be its own lowest. Rates are Eyring's, with no tunnelling or recrossing. The continuum is that of pure water at 25 °C at every temperature, which is a rough stand-in for a hot or concentrated bath, and its own entropy is counted in the energy. Bringing molecules together costs a gas's entropy here, so a barrier from the separate reactants probably grows too fast with temperature, by roughly 15 kJ/mol in 100 K, and these rates give no reliable activation energy."}, "known_errors": "These calculations missed their check against measurements, in every method. On 31 measured rates of molecules in water, ωB97M-V's barriers are 13 kJ/mol (17%) off on average, which is over a hundredfold in rate. It orders 49 of 53 clearly different pairs of molecules' rates rightly, but its differences are about as far off as the measured ones are large. Against 19 etch rates of Si, Ge and their compounds, each taken as one site's barrier, it's 27 kJ/mol (30%) off, and orders only 16 of 21 clear pairs rightly, so it doesn't predict selectivities. Its 22 activation energies are 30 kJ/mol (51%) too low on average. No molecule tested an oxidation, fluoride's attack on Si, or any bond of Si or Ge but Si–O, and nothing tested HfO₂, ZrO₂, a low-k film or any III–V compound but AlN. For Si–N bonds, ωB97M-V's barriers are 38 kJ/mol (40%) too low on average against six etch rates of silicon nitride, and they wrongly make it faster than silica in dilute HF. In our own tests, three new searches in place of the one, with an earlier and less thorough way of following them up, moved 102 barriers by 4 kJ/mol (6%) on average, 13 of them by over 10, and by at most 26. Converging and vibrating the structures again in a triple-zeta basis on every atom moved 21 smaller cases' barriers by 1.2 kJ/mol (1.4%) on average, and by at most 4. The forces leave out the grid's response. Adding it, on a finer grid, moved 34 structures' free energies by 0.3 kJ/mol on average (0.4% of a typical barrier), and by at most 3.", "separate_reactants": {"about": "The zero of every level is the cluster alone at 1 mol/L, and the etchant together with its waters at 1 mol/L, each in the continuum.", "cluster": {"centre": "Si2", "centre's_charge": 1.85, "centre's_neighbours": [{"atoms": "Si2–N5", "group": "NH(Si), which leaves", "length_ang": 1.715, "bond_order": 0.76, "charge": -1.21, "hydrogen_bonds_accepted": 0}, {"atoms": "Si2–N1", "group": "NH₂", "length_ang": 1.704, "bond_order": 0.82, "charge": -1.06, "hydrogen_bonds_accepted": 0, "angle_from_the_leaving_atom": 121}, {"atoms": "Si2–N3", "group": "NH₂", "length_ang": 1.691, "bond_order": 0.86, "charge": -1.05, "hydrogen_bonds_accepted": 0, "angle_from_the_leaving_atom": 106}, {"atoms": "Si2–F4", "group": "F", "length_ang": 1.635, "bond_order": 0.59, "charge": -0.6, "hydrogen_bonds_accepted": 0, "angle_from_the_leaving_atom": 104}], "highest_filled_eV": -9.524, "lowest_empty_eV": 0.815}, "etchant_with_its_waters": {"molecules": "H₃PO₄", "highest_filled_eV": -11.412}}, "mechanism": "associative: the centre takes a new group, and the bond breaks afterwards", "lowest_path_found": [{"point": "the reactants' complex", "molecules": "Si₂H₉N₃F⁺ + H₂PO₄⁻", "free_energy_at_25_C_kJ_per_mol": {"ωB97M-V": -3.4, "PBE0-D3(BJ)": -15.4, "r²SCAN-D4": -13.2, "LC-ωPBE-D3(BJ)": -9.8, "CCSD(T)": -2.5, "ωB97M-V in C-PCM": 7.4}, "energy_without_thermal_terms_by_ωB97M-V_kJ_per_mol": -67.2, "centre": "Si2", "centre's_charge": 1.9, "centre's_neighbours": [{"atoms": "Si2–N5", "group": "NH(Si), which leaves", "length_ang": 1.675, "bond_order": 0.88, "charge": -1.2, "hydrogen_bonds_accepted": 0}, {"atoms": "Si2–N1", "group": "NH₃", "length_ang": 1.814, "bond_order": 0.57, "charge": -0.82, "hydrogen_bonds_accepted": 0, "angle_from_the_leaving_atom": 111}, {"atoms": "Si2–N3", "group": "NH₂", "length_ang": 1.695, "bond_order": 0.85, "charge": -1.02, "hydrogen_bonds_accepted": 1, "angle_from_the_leaving_atom": 114}, {"atoms": "Si2–F4", "group": "F", "length_ang": 1.605, "bond_order": 0.65, "charge": -0.57, "hydrogen_bonds_accepted": 0, "angle_from_the_leaving_atom": 109}]}, {"point": "saddle 1", "what": "Between the two ends of its descents, Si2–O11 forms.", "unstable_mode_per_cm": "73i", "that_mode_mostly_changes": ["Si2–O11"], "free_energy_at_25_C_kJ_per_mol": {"ωB97M-V": 0.3, "PBE0-D3(BJ)": -3.2, "r²SCAN-D4": -4.4, "LC-ωPBE-D3(BJ)": -3.1, "CCSD(T)": 3.5, "ωB97M-V in C-PCM": 6.5}, "energy_without_thermal_terms_by_ωB97M-V_kJ_per_mol": -60.2, "centre": "Si2", "centre's_charge": 1.89, "centre's_neighbours": [{"atoms": "Si2–N5", "group": "NH(Si), which leaves", "length_ang": 1.686, "bond_order": 0.84, "charge": -1.2, "hydrogen_bonds_accepted": 0}, {"atoms": "Si2–N1", "group": "NH₂", "length_ang": 1.67, "bond_order": 0.9, "charge": -1.05, "hydrogen_bonds_accepted": 0, "angle_from_the_leaving_atom": 122}, {"atoms": "Si2–N3", "group": "NH₃", "length_ang": 1.833, "bond_order": 0.55, "charge": -0.81, "hydrogen_bonds_accepted": 0, "angle_from_the_leaving_atom": 109}, {"atoms": "Si2–F4", "group": "F", "length_ang": 1.621, "bond_order": 0.62, "charge": -0.59, "hydrogen_bonds_accepted": 0, "angle_from_the_leaving_atom": 107}, {"atoms": "Si2–O11", "group": "O(P)", "length_ang": 2.87, "bond_order": 0.06, "charge": -1.07, "hydrogen_bonds_accepted": 0, "angle_from_the_leaving_atom": 77}]}, {"point": "intermediate 1", "what": "an adduct", "molecules": "Si₂H₁₁PN₃O₄F", "free_energy_at_25_C_kJ_per_mol": {"ωB97M-V": -44.0, "PBE0-D3(BJ)": -48.4, "r²SCAN-D4": -52.3, "LC-ωPBE-D3(BJ)": -49.7, "CCSD(T)": -43.3, "ωB97M-V in C-PCM": -42.9}, "energy_without_thermal_terms_by_ωB97M-V_kJ_per_mol": -119.7, "centre": "Si2", "centre's_charge": 1.8, "centre's_neighbours": [{"atoms": "Si2–N5", "group": "NH(Si), which leaves", "length_ang": 1.711, "bond_order": 0.82, "charge": -1.17, "hydrogen_bonds_accepted": 0}, {"atoms": "Si2–N1", "group": "NH₃", "length_ang": 1.968, "bond_order": 0.44, "charge": -0.77, "hydrogen_bonds_accepted": 0, "angle_from_the_leaving_atom": 91}, {"atoms": "Si2–N3", "group": "NH₂", "length_ang": 1.743, "bond_order": 0.76, "charge": -1.0, "hydrogen_bonds_accepted": 1, "angle_from_the_leaving_atom": 132}, {"atoms": "Si2–F4", "group": "F", "length_ang": 1.729, "bond_order": 0.47, "charge": -0.62, "hydrogen_bonds_accepted": 1, "angle_from_the_leaving_atom": 91}, {"atoms": "Si2–O11", "group": "O(P)", "length_ang": 1.722, "bond_order": 0.58, "charge": -0.98, "hydrogen_bonds_accepted": 0, "angle_from_the_leaving_atom": 119}]}, {"point": "saddle 2", "what": "Between the two ends of its descents, H12 moves from O9 to N5.", "unstable_mode_per_cm": "1077i", "that_mode_mostly_changes": ["N5–H12", "O9–H12"], "free_energy_at_25_C_kJ_per_mol": {"ωB97M-V": -27.5, "PBE0-D3(BJ)": -37.1, "r²SCAN-D4": -42.8, "LC-ωPBE-D3(BJ)": -38.7, "CCSD(T)": -25.1, "ωB97M-V in C-PCM": -21.8}, "energy_without_thermal_terms_by_ωB97M-V_kJ_per_mol": -94.8, "centre": "Si2", "centre's_charge": 1.81, "centre's_neighbours": [{"atoms": "Si2–N5", "group": "NH(Si), which leaves", "length_ang": 1.806, "bond_order": 0.61, "charge": -1.07, "hydrogen_bonds_accepted": 1}, {"atoms": "Si2–N1", "group": "NH₂", "length_ang": 1.689, "bond_order": 0.91, "charge": -1.02, "hydrogen_bonds_accepted": 0, "angle_from_the_leaving_atom": 129}, {"atoms": "Si2–N3", "group": "NH₃", "length_ang": 1.965, "bond_order": 0.45, "charge": -0.77, "hydrogen_bonds_accepted": 0, "angle_from_the_leaving_atom": 90}, {"atoms": "Si2–F4", "group": "F", "length_ang": 1.713, "bond_order": 0.48, "charge": -0.62, "hydrogen_bonds_accepted": 0, "angle_from_the_leaving_atom": 88}, {"atoms": "Si2–O11", "group": "O(P)", "length_ang": 1.702, "bond_order": 0.61, "charge": -0.98, "hydrogen_bonds_accepted": 0, "angle_from_the_leaving_atom": 106}], "other_changing_bonds": [{"atoms": "N5–H12", "length_ang": 1.312, "bond_order": 0.4}, {"atoms": "O9–H12", "length_ang": 1.214, "bond_order": 0.42}]}, {"point": "intermediate 2", "what": "an adduct", "molecules": "Si₂H₁₁PN₃O₄F", "free_energy_at_25_C_kJ_per_mol": {"ωB97M-V": -50.7, "PBE0-D3(BJ)": -54.6, "r²SCAN-D4": -58.0, "LC-ωPBE-D3(BJ)": -59.7, "CCSD(T)": -51.5, "ωB97M-V in C-PCM": -37.4}, "energy_without_thermal_terms_by_ωB97M-V_kJ_per_mol": -126.5, "centre": "Si2", "centre's_charge": 1.84, "centre's_neighbours": [{"atoms": "Si2–N5", "group": "NH₂(Si), which leaves", "length_ang": 1.948, "bond_order": 0.47, "charge": -0.94, "hydrogen_bonds_accepted": 0}, {"atoms": "Si2–N1", "group": "NH₃", "length_ang": 1.939, "bond_order": 0.47, "charge": -0.76, "hydrogen_bonds_accepted": 0, "angle_from_the_leaving_atom": 176}, {"atoms": "Si2–N3", "group": "NH₂", "length_ang": 1.691, "bond_order": 0.89, "charge": -1.04, "hydrogen_bonds_accepted": 0, "angle_from_the_leaving_atom": 92}, {"atoms": "Si2–F4", "group": "F", "length_ang": 1.64, "bond_order": 0.58, "charge": -0.59, "hydrogen_bonds_accepted": 0, "angle_from_the_leaving_atom": 89}, {"atoms": "Si2–O9", "group": "O(P)", "length_ang": 1.665, "bond_order": 0.65, "charge": -1.0, "hydrogen_bonds_accepted": 0, "angle_from_the_leaving_atom": 91}]}, {"point": "saddle 3", "what": "Between the two ends of its descents, Si2–N5 breaks.", "unstable_mode_per_cm": "97i", "that_mode_mostly_changes": ["Si2–N5"], "free_energy_at_25_C_kJ_per_mol": {"ωB97M-V": -18.0, "PBE0-D3(BJ)": -20.7, "r²SCAN-D4": -24.8, "LC-ωPBE-D3(BJ)": -21.6, "CCSD(T)": -15.3, "ωB97M-V in C-PCM": -8.1}, "energy_without_thermal_terms_by_ωB97M-V_kJ_per_mol": -78.1, "centre": "Si2", "centre's_charge": 1.96, "centre's_neighbours": [{"atoms": "Si2–N5", "group": "NH₂(Si), which leaves", "length_ang": 3.358, "bond_order": 0, "charge": -1.03, "hydrogen_bonds_accepted": 0}, {"atoms": "Si2–N1", "group": "NH₃", "length_ang": 1.818, "bond_order": 0.56, "charge": -0.81, "hydrogen_bonds_accepted": 0, "angle_from_the_leaving_atom": 65}, {"atoms": "Si2–N3", "group": "NH₂", "length_ang": 1.658, "bond_order": 0.92, "charge": -1.05, "hydrogen_bonds_accepted": 0, "angle_from_the_leaving_atom": 82}, {"atoms": "Si2–F4", "group": "F", "length_ang": 1.6, "bond_order": 0.65, "charge": -0.57, "hydrogen_bonds_accepted": 0, "angle_from_the_leaving_atom": 166}, {"atoms": "Si2–O9", "group": "O(P)", "length_ang": 1.612, "bond_order": 0.77, "charge": -0.98, "hydrogen_bonds_accepted": 0, "angle_from_the_leaving_atom": 73}]}, {"point": "the products' complex", "molecules": "SiH₅PN₂O₄F⁻ + SiH₆N⁺", "free_energy_at_25_C_kJ_per_mol": {"ωB97M-V": -59.6, "PBE0-D3(BJ)": -69.8, "r²SCAN-D4": -70.7, "LC-ωPBE-D3(BJ)": -69.9, "CCSD(T)": -58.2, "ωB97M-V in C-PCM": -45.7}, "energy_without_thermal_terms_by_ωB97M-V_kJ_per_mol": -134.8, "centre": "Si2", "centre's_charge": 1.87, "centre's_neighbours": [{"atoms": "Si2–N5", "group": "NH₃(Si), which leaves", "length_ang": 3.634, "bond_order": 0, "charge": -0.8, "hydrogen_bonds_accepted": 0}, {"atoms": "Si2–N1", "group": "NH₂", "length_ang": 1.713, "bond_order": 0.8, "charge": -1.03, "hydrogen_bonds_accepted": 1}, {"atoms": "Si2–N3", "group": "NH₃", "length_ang": 1.93, "bond_order": 0.46, "charge": -0.77, "hydrogen_bonds_accepted": 0}, {"atoms": "Si2–F4", "group": "F", "length_ang": 1.632, "bond_order": 0.6, "charge": -0.59, "hydrogen_bonds_accepted": 0}, {"atoms": "Si2–O9", "group": "O(P)", "length_ang": 1.709, "bond_order": 0.63, "charge": -1.02, "hydrogen_bonds_accepted": 0}, {"atoms": "Si2–O11", "group": "O(P)", "length_ang": 1.794, "bond_order": 0.52, "charge": -1.03, "hydrogen_bonds_accepted": 0}]}], "another_path": {"mechanism": "associative: the centre takes a new group, and the bond breaks afterwards", "points": ["the reactants' complex", "saddle 1", "intermediate 1", {"point": "saddle 4", "what": "Between the two ends of its descents, H21 moves from O10 to N3.", "unstable_mode_per_cm": "859i", "that_mode_mostly_changes": ["N3–H21", "O10–H21"], "free_energy_at_25_C_kJ_per_mol": {"ωB97M-V": -42.3, "PBE0-D3(BJ)": -51.8, "r²SCAN-D4": -57.9, "LC-ωPBE-D3(BJ)": -51.7, "CCSD(T)": -40.5, "ωB97M-V in C-PCM": -38.0}, "energy_without_thermal_terms_by_ωB97M-V_kJ_per_mol": -111.5, "centre": "Si2", "centre's_charge": 1.82, "centre's_neighbours": [{"atoms": "Si2–N5", "group": "NH(Si), which leaves", "length_ang": 1.707, "bond_order": 0.85, "charge": -1.16, "hydrogen_bonds_accepted": 0}, {"atoms": "Si2–N1", "group": "NH₃", "length_ang": 1.968, "bond_order": 0.45, "charge": -0.77, "hydrogen_bonds_accepted": 0, "angle_from_the_leaving_atom": 91}, {"atoms": "Si2–N3", "group": "NH₂", "length_ang": 1.782, "bond_order": 0.66, "charge": -0.93, "hydrogen_bonds_accepted": 1, "angle_from_the_leaving_atom": 131}, {"atoms": "Si2–F4", "group": "F", "length_ang": 1.715, "bond_order": 0.48, "charge": -0.62, "hydrogen_bonds_accepted": 0, "angle_from_the_leaving_atom": 91}, {"atoms": "Si2–O11", "group": "O(P)", "length_ang": 1.706, "bond_order": 0.61, "charge": -0.98, "hydrogen_bonds_accepted": 0, "angle_from_the_leaving_atom": 123}], "other_changing_bonds": [{"atoms": "N3–H21", "length_ang": 1.384, "bond_order": 0.35}, {"atoms": "O10–H21", "length_ang": 1.159, "bond_order": 0.48}]}, {"point": "intermediate 3", "what": "an adduct", "molecules": "Si₂H₁₁PN₃O₄F", "free_energy_at_25_C_kJ_per_mol": {"ωB97M-V": -70.2, "PBE0-D3(BJ)": -75.3, "r²SCAN-D4": -78.1, "LC-ωPBE-D3(BJ)": -79.5, "CCSD(T)": -71.8, "ωB97M-V in C-PCM": -54.9}, "energy_without_thermal_terms_by_ωB97M-V_kJ_per_mol": -146.6, "centre": "Si2", "centre's_charge": 1.86, "centre's_neighbours": [{"atoms": "Si2–N5", "group": "NH(Si), which leaves", "length_ang": 1.71, "bond_order": 0.82, "charge": -1.19, "hydrogen_bonds_accepted": 0}, {"atoms": "Si2–N1", "group": "NH₃", "length_ang": 1.944, "bond_order": 0.47, "charge": -0.76, "hydrogen_bonds_accepted": 0, "angle_from_the_leaving_atom": 92}, {"atoms": "Si2–N3", "group": "NH₃", "length_ang": 1.928, "bond_order": 0.48, "charge": -0.77, "hydrogen_bonds_accepted": 0, "angle_from_the_leaving_atom": 95}, {"atoms": "Si2–F4", "group": "F", "length_ang": 1.637, "bond_order": 0.59, "charge": -0.59, "hydrogen_bonds_accepted": 0, "angle_from_the_leaving_atom": 122}, {"atoms": "Si2–O11", "group": "O(P)", "length_ang": 1.668, "bond_order": 0.66, "charge": -1.0, "hydrogen_bonds_accepted": 0, "angle_from_the_leaving_atom": 123}], "imaginary_modes_counted_as_real_per_cm": ["7i"]}, {"point": "saddle 5", "what": "Between the two ends of its descents, Si2–O11 forms.", "unstable_mode_per_cm": "122i", "that_mode_mostly_changes": ["Si2–O11"], "free_energy_at_25_C_kJ_per_mol": {"ωB97M-V": -51.3, "PBE0-D3(BJ)": -52.8, "r²SCAN-D4": -56.5, "LC-ωPBE-D3(BJ)": -59.4, "CCSD(T)": -48.0, "ωB97M-V in C-PCM": -40.5}, "energy_without_thermal_terms_by_ωB97M-V_kJ_per_mol": -128.1, "centre": "Si2", "centre's_charge": 1.83, "centre's_neighbours": [{"atoms": "Si2–N5", "group": "NH(Si), which leaves", "length_ang": 1.72, "bond_order": 0.74, "charge": -1.21, "hydrogen_bonds_accepted": 0}, {"atoms": "Si2–N1", "group": "NH₃", "length_ang": 1.928, "bond_order": 0.48, "charge": -0.76, "hydrogen_bonds_accepted": 0, "angle_from_the_leaving_atom": 99}, {"atoms": "Si2–N3", "group": "NH₃", "length_ang": 1.928, "bond_order": 0.48, "charge": -0.76, "hydrogen_bonds_accepted": 0, "angle_from_the_leaving_atom": 99}, {"atoms": "Si2–F4", "group": "F", "length_ang": 1.659, "bond_order": 0.56, "charge": -0.61, "hydrogen_bonds_accepted": 0, "angle_from_the_leaving_atom": 105}, {"atoms": "Si2–O9", "group": "O(P)", "length_ang": 1.726, "bond_order": 0.58, "charge": -1.0, "hydrogen_bonds_accepted": 0, "angle_from_the_leaving_atom": 100}, {"atoms": "Si2–O11", "group": "O(P)", "length_ang": 2.414, "bond_order": 0.17, "charge": -1.08, "hydrogen_bonds_accepted": 0, "angle_from_the_leaving_atom": 168}]}, {"point": "intermediate 4", "what": "an adduct", "molecules": "Si₂H₁₁PN₃O₄F", "free_energy_at_25_C_kJ_per_mol": {"ωB97M-V": -73.1, "PBE0-D3(BJ)": -74.8, "r²SCAN-D4": -77.4, "LC-ωPBE-D3(BJ)": -82.9, "CCSD(T)": -70.7, "ωB97M-V in C-PCM": -67.3}, "energy_without_thermal_terms_by_ωB97M-V_kJ_per_mol": -149.0, "centre": "Si2", "centre's_charge": 1.81, "centre's_neighbours": [{"atoms": "Si2–N5", "group": "NH(Si), which leaves", "length_ang": 1.757, "bond_order": 0.68, "charge": -1.21, "hydrogen_bonds_accepted": 0}, {"atoms": "Si2–N1", "group": "NH₃", "length_ang": 1.952, "bond_order": 0.45, "charge": -0.75, "hydrogen_bonds_accepted": 0, "angle_from_the_leaving_atom": 93}, {"atoms": "Si2–N3", "group": "NH₃", "length_ang": 1.951, "bond_order": 0.46, "charge": -0.75, "hydrogen_bonds_accepted": 0, "angle_from_the_leaving_atom": 93}, {"atoms": "Si2–F4", "group": "F", "length_ang": 1.672, "bond_order": 0.53, "charge": -0.63, "hydrogen_bonds_accepted": 0, "angle_from_the_leaving_atom": 99}, {"atoms": "Si2–O9", "group": "O(P)", "length_ang": 1.827, "bond_order": 0.47, "charge": -1.01, "hydrogen_bonds_accepted": 0, "angle_from_the_leaving_atom": 93}, {"atoms": "Si2–O11", "group": "O(P)", "length_ang": 1.881, "bond_order": 0.44, "charge": -1.02, "hydrogen_bonds_accepted": 0, "angle_from_the_leaving_atom": 169}]}, {"point": "saddle 6", "what": "Between the two ends of its descents, H20 moves from O7 to N5.", "unstable_mode_per_cm": "1122i", "that_mode_mostly_changes": ["N5–H20", "O7–H20"], "free_energy_at_25_C_kJ_per_mol": {"ωB97M-V": -41.2, "PBE0-D3(BJ)": -52.5, "r²SCAN-D4": -57.6, "LC-ωPBE-D3(BJ)": -57.3, "CCSD(T)": -38.2, "ωB97M-V in C-PCM": -31.1}, "energy_without_thermal_terms_by_ωB97M-V_kJ_per_mol": -117.5, "centre": "Si2", "centre's_charge": 1.79, "centre's_neighbours": [{"atoms": "Si2–N5", "group": "NH(Si), which leaves", "length_ang": 1.881, "bond_order": 0.57, "charge": -1.07, "hydrogen_bonds_accepted": 1}, {"atoms": "Si2–N1", "group": "NH₃", "length_ang": 1.945, "bond_order": 0.47, "charge": -0.76, "hydrogen_bonds_accepted": 0, "angle_from_the_leaving_atom": 179}, {"atoms": "Si2–N3", "group": "NH₃", "length_ang": 1.92, "bond_order": 0.48, "charge": -0.76, "hydrogen_bonds_accepted": 0, "angle_from_the_leaving_atom": 91}, {"atoms": "Si2–F4", "group": "F", "length_ang": 1.669, "bond_order": 0.53, "charge": -0.61, "hydrogen_bonds_accepted": 0, "angle_from_the_leaving_atom": 93}, {"atoms": "Si2–O9", "group": "O(P)", "length_ang": 1.806, "bond_order": 0.5, "charge": -1.03, "hydrogen_bonds_accepted": 0, "angle_from_the_leaving_atom": 91}, {"atoms": "Si2–O11", "group": "O(P)", "length_ang": 1.812, "bond_order": 0.5, "charge": -1.04, "hydrogen_bonds_accepted": 0, "angle_from_the_leaving_atom": 91}], "other_changing_bonds": [{"atoms": "N5–H20", "length_ang": 1.383, "bond_order": 0.36}, {"atoms": "O7–H20", "length_ang": 1.181, "bond_order": 0.47}]}, {"point": "intermediate 5", "what": "an adduct", "molecules": "Si₂H₁₁PN₃O₄F", "free_energy_at_25_C_kJ_per_mol": {"ωB97M-V": -78.8, "PBE0-D3(BJ)": -81.2, "r²SCAN-D4": -84.7, "LC-ωPBE-D3(BJ)": -92.2, "CCSD(T)": -76.1, "ωB97M-V in C-PCM": -52.1}, "energy_without_thermal_terms_by_ωB97M-V_kJ_per_mol": -167.0, "centre": "Si2", "centre's_charge": 1.81, "centre's_neighbours": [{"atoms": "Si2–N5", "group": "NH₂(Si), which leaves", "length_ang": 1.953, "bond_order": 0.46, "charge": -0.92, "hydrogen_bonds_accepted": 0}, {"atoms": "Si2–N1", "group": "NH₃", "length_ang": 1.942, "bond_order": 0.47, "charge": -0.76, "hydrogen_bonds_accepted": 0, "angle_from_the_leaving_atom": 173}, {"atoms": "Si2–N3", "group": "NH₃", "length_ang": 1.923, "bond_order": 0.48, "charge": -0.76, "hydrogen_bonds_accepted": 0, "angle_from_the_leaving_atom": 88}, {"atoms": "Si2–F4", "group": "F", "length_ang": 1.669, "bond_order": 0.53, "charge": -0.62, "hydrogen_bonds_accepted": 0, "angle_from_the_leaving_atom": 87}, {"atoms": "Si2–O9", "group": "O(P)", "length_ang": 1.761, "bond_order": 0.54, "charge": -1.02, "hydrogen_bonds_accepted": 0, "angle_from_the_leaving_atom": 91}, {"atoms": "Si2–O11", "group": "O(P)", "length_ang": 1.759, "bond_order": 0.55, "charge": -1.05, "hydrogen_bonds_accepted": 0, "angle_from_the_leaving_atom": 94}]}, {"point": "saddle 7", "what": "Between the two ends of its descents, Si2–N5 breaks.", "unstable_mode_per_cm": "97i", "that_mode_mostly_changes": ["Si2–N5"], "free_energy_at_25_C_kJ_per_mol": {"ωB97M-V": -25.5, "PBE0-D3(BJ)": -31.9, "r²SCAN-D4": -35.8, "LC-ωPBE-D3(BJ)": -34.0, "CCSD(T)": -22.1, "ωB97M-V in C-PCM": -10.6}, "energy_without_thermal_terms_by_ωB97M-V_kJ_per_mol": -99.8, "centre": "Si2", "centre's_charge": 1.9, "centre's_neighbours": [{"atoms": "Si2–N5", "group": "NH₂(Si), which leaves", "length_ang": 3.212, "bond_order": 0, "charge": -1.03, "hydrogen_bonds_accepted": 1}, {"atoms": "Si2–N1", "group": "NH₃", "length_ang": 1.843, "bond_order": 0.55, "charge": -0.78, "hydrogen_bonds_accepted": 0, "angle_from_the_leaving_atom": 169}, {"atoms": "Si2–N3", "group": "NH₃", "length_ang": 1.852, "bond_order": 0.55, "charge": -0.78, "hydrogen_bonds_accepted": 0, "angle_from_the_leaving_atom": 65}, {"atoms": "Si2–F4", "group": "F", "length_ang": 1.649, "bond_order": 0.57, "charge": -0.61, "hydrogen_bonds_accepted": 0, "angle_from_the_leaving_atom": 87}, {"atoms": "Si2–O9", "group": "O(P)", "length_ang": 1.697, "bond_order": 0.69, "charge": -1.0, "hydrogen_bonds_accepted": 0, "angle_from_the_leaving_atom": 79}, {"atoms": "Si2–O11", "group": "O(P)", "length_ang": 1.742, "bond_order": 0.58, "charge": -1.04, "hydrogen_bonds_accepted": 0, "angle_from_the_leaving_atom": 81}], "other_imaginary_modes_counted_as_real_per_cm": ["47i"]}, "the products' complex"]}, "net_reaction": {"about": "That bond's reaction with the neutral reagent, between separate molecules in the continuum with no explicit water, each at 1 mol/L but for water, which is pure. The form of N[Si](N)(F)OP(=O)(O)O that is used has NH₃(Si) and O(P) in place of the named form's NH₂(Si) and OH(P), since none was found that is clearly lower by ωB97M-V. Against eight measured equilibria, ωB97M-V's net reactions are 28 kJ/mol (109%) too favourable for the four in which HF replaces a borate's OH, and 6 (47%) off on average for the rest.", "smiles": "N[Si](N)(F)N[SiH3] + O=P(O)(O)O >> N[SiH3] + N[Si](N)(F)OP(=O)(O)O", "free_energy_at_25_C_kJ_per_mol": {"ωB97M-V": -40.1, "PBE0-D3(BJ)": -42.3, "r²SCAN-D4": -47.0, "LC-ωPBE-D3(BJ)": -41.7, "CCSD(T)": -40.8, "ωB97M-V in C-PCM": -34.5}, "energy_without_thermal_terms_by_ωB97M-V_kJ_per_mol": -51.4}, "starts_in_the_search": 12115, "series": ["Si–NHSiH₃, with NH₂ or F on the centre, in which what changes is the number of F groups on the centre", "Si(NH₂)₂F–NHSiH₃ with each etchant"], "structures_ang": {"the separate cluster": ["N 1.978 -0.869 -0.623", "Si 0.960 0.347 0.002", "N 0.680 -0.005 1.632", "F 1.819 1.703 -0.305", "N -0.572 0.676 -0.695", "Si -2.114 -0.007 -0.296", "H 1.685 -1.843 -0.571", "H 2.507 -0.700 -1.476", "H 1.382 -0.459 2.212", "H -0.009 0.494 2.191", "H -0.570 1.290 -1.511", "H -3.070 0.368 -1.366", "H -2.635 0.493 1.004", "H -2.042 -1.488 -0.196"], "the reactants' complex": ["N 1.250 1.509 -0.616", "Si -0.521 1.264 -0.307", "N -0.638 1.372 1.380", "F -1.187 2.468 -1.135", "N -1.046 -0.197 -0.935", "Si -1.920 -0.618 -2.386", "O 0.442 -2.247 0.720", "P 1.670 -1.555 1.531", "O 0.938 -0.652 2.638", "O 2.476 -2.578 2.254", "O 2.334 -0.678 0.504", "H 1.638 2.364 -0.192", "H 1.481 1.545 -1.618", "H 0.383 0.072 2.242", "H -1.542 1.152 1.802", "H -0.718 -1.008 -0.388", "H -1.107 -1.533 -3.224", "H -3.192 -1.302 -2.046", "H -2.204 0.630 -3.127", "H -0.073 -2.876 1.252", "H -0.237 2.192 1.843", "H 1.773 0.675 -0.193"], "saddle 1": ["N 1.549 -0.379 1.783", "Si 0.033 0.321 1.782", "N -0.010 1.956 0.955", "F -0.198 0.847 3.298", "N -1.344 -0.542 1.334", "Si -1.608 -1.962 0.358", "O 0.207 1.753 -1.769", "P 0.601 0.327 -2.029", "O -0.436 -0.205 -3.143", "O 2.040 0.251 -2.755", "O 0.684 -0.596 -0.859", "H 1.980 -0.723 0.930", "H 2.173 -0.305 2.582", "H -0.892 2.451 1.151", "H 0.745 2.572 1.283", "H -2.205 -0.175 1.751", "H -0.441 -2.866 0.413", "H -1.975 -1.672 -1.047", "H -2.773 -2.654 0.972", "H 0.071 1.905 -0.102", "H -0.328 -1.146 -3.363", "H 2.128 0.841 -3.523"], "intermediate 1": ["N -1.859 -1.038 0.452", "Si -0.187 -0.014 0.284", "N -1.084 1.477 0.398", "F 1.277 0.874 0.046", "N 0.566 -0.994 1.468", "Si 2.214 -0.892 2.010", "O 1.373 0.934 -2.716", "P -0.114 0.370 -2.643", "O -0.450 -0.316 -3.902", "O -1.069 1.591 -2.337", "O -0.169 -0.526 -1.360", "H -2.271 -0.999 1.391", "H -1.718 -2.030 0.235", "H -0.569 2.295 0.722", "H -2.019 1.485 0.804", "H 0.018 -1.724 1.920", "H 2.383 -1.953 3.036", "H 3.193 -1.137 0.921", "H 2.537 0.415 2.633", "H 1.724 1.158 -1.828", "H -1.197 1.731 -1.336", "H -2.579 -0.707 -0.199"], "saddle 2": ["N 0.833 -2.205 0.662", "Si 0.049 -0.775 0.223", "N -0.677 -1.667 -1.370", "F 0.647 0.056 1.597", "N 0.656 0.583 -0.801", "Si 2.165 1.429 -0.358", "O -1.791 1.516 2.280", "P -2.161 1.079 0.784", "O -1.355 1.960 -0.195", "O -3.633 1.105 0.647", "O -1.559 -0.380 0.621", "H -0.349 1.397 -0.575", "H 0.800 -3.078 0.145", "H 0.041 -2.030 -2.008", "H -1.280 -1.049 -1.924", "H 0.632 0.403 -1.809", "H 3.172 0.475 0.155", "H 2.659 2.059 -1.604", "H 1.861 2.466 0.647", "H 1.398 -2.266 1.504", "H -1.263 -2.468 -1.109", "H -0.846 1.388 2.488"], "intermediate 2": ["N -2.445 0.191 -0.685", "Si -0.660 0.511 0.003", "N -0.347 1.639 -1.217", "F -1.364 0.869 1.440", "N 1.078 0.820 0.826", "Si 1.317 0.298 2.541", "O 2.095 -1.321 -0.660", "P 0.781 -2.038 -0.788", "O -0.355 -1.122 -0.115", "O 0.627 -3.423 -0.263", "O 0.341 -2.089 -2.344", "H -3.038 1.028 -0.686", "H -2.935 -0.514 -0.124", "H -0.998 1.857 -1.967", "H 0.528 2.145 -1.317", "H 1.353 1.806 0.733", "H 2.774 0.163 2.755", "H 0.636 -0.998 2.714", "H 0.751 1.349 3.406", "H 1.738 0.272 0.232", "H 0.555 -1.279 -2.837", "H -2.433 -0.166 -1.647"], "saddle 3": ["N -1.739 -0.309 1.227", "Si -0.087 -1.040 1.433", "N 0.211 -2.420 0.562", "F -0.118 -1.437 2.983", "N -0.752 0.167 -1.630", "Si 0.720 -0.108 -2.513", "O 1.953 2.249 2.220", "P 0.865 1.826 1.300", "O 0.923 0.191 1.185", "O 1.182 2.267 -0.212", "O -0.563 2.190 1.561", "H -2.045 -0.390 0.246", "H -2.467 -0.716 1.829", "H 0.099 -3.345 0.974", "H -1.605 -0.071 -2.139", "H -0.860 1.105 -1.242", "H 1.133 1.024 -3.387", "H 0.486 -1.304 -3.360", "H 1.839 -0.392 -1.585", "H -1.656 0.717 1.428", "H 0.355 -2.449 -0.443", "H 2.127 2.245 -0.438"], "the products' complex": ["N 0.204 -1.194 -1.346", "Si 0.490 -1.583 0.298", "N -1.376 -1.947 0.629", "F 0.834 -3.122 0.722", "N 0.189 1.782 -1.040", "Si -1.366 2.434 -0.348", "O 2.758 -0.235 2.689", "P 1.997 0.047 1.438", "O 0.424 -0.417 1.546", "O 2.065 1.452 0.893", "O 2.204 -1.052 0.288", "H -0.624 -1.530 -1.834", "H 1.005 -1.170 -1.974", "H -1.968 -1.125 0.463", "H -1.752 -2.706 0.050", "H 0.969 1.753 -0.310", "H -2.284 2.627 -1.487", "H -1.019 3.699 0.323", "H -1.841 1.400 0.589", "H 0.091 0.786 -1.352", "H -1.534 -2.222 1.605", "H 0.536 2.324 -1.842"], "saddle 4": ["N -1.833 -1.058 0.417", "Si -0.146 -0.061 0.244", "N -1.058 1.468 0.313", "F 1.302 0.834 0.034", "N 0.565 -1.001 1.478", "Si 2.192 -0.871 2.082", "O 1.334 0.884 -2.876", "P -0.181 0.420 -2.654", "O -0.645 -0.256 -3.883", "O -1.004 1.655 -2.203", "O -0.144 -0.536 -1.394", "H -2.254 -0.998 1.351", "H -1.699 -2.057 0.223", "H -0.541 2.253 0.715", "H -1.997 1.465 0.717", "H 0.006 -1.726 1.927", "H 2.325 -1.903 3.142", "H 3.212 -1.135 1.038", "H 2.474 0.457 2.681", "H 1.755 1.204 -2.055", "H -1.119 1.697 -1.050", "H -2.545 -0.738 -0.248"], "intermediate 3": ["N -2.283 -0.795 0.113", "Si -0.384 -0.873 -0.294", "N 1.484 -1.204 -0.638", "F -0.683 -2.358 -0.915", "N -0.456 0.546 -1.245", "Si 0.693 1.672 -1.915", "O -0.197 1.469 2.341", "P 0.764 0.169 2.269", "O 1.979 0.611 1.512", "O 0.896 -0.457 3.616", "O -0.077 -0.849 1.345", "H -2.889 -0.849 -0.714", "H -2.556 -1.575 0.721", "H 1.764 -1.197 -1.623", "H 1.743 -2.127 -0.272", "H -1.399 0.930 -1.331", "H 1.063 2.743 -0.955", "H 0.069 2.303 -3.102", "H 1.927 0.959 -2.317", "H -0.978 1.343 2.905", "H 2.060 -0.522 -0.117", "H -2.539 0.062 0.616"], "saddle 5": ["N -2.007 -0.143 0.209", "Si -0.230 -0.629 -0.360", "N 1.456 -1.552 -0.515", "F -0.916 -2.045 -0.886", "N -0.126 0.351 -1.770", "Si 0.493 1.956 -1.907", "O -0.678 0.498 3.094", "P 0.443 -0.277 2.238", "O 0.456 0.445 0.803", "O 1.764 -0.196 2.915", "O -0.168 -1.609 1.845", "H -2.681 -0.284 -0.550", "H -2.337 -0.696 1.006", "H 1.539 -2.013 -1.426", "H 1.580 -2.278 0.198", "H -0.473 -0.062 -2.635", "H -0.247 2.925 -1.056", "H 0.355 2.370 -3.325", "H 1.927 2.049 -1.524", "H -0.336 1.258 3.594", "H 2.252 -0.911 -0.431", "H -2.067 0.843 0.483"], "intermediate 4": ["N -2.032 -0.066 0.211", "Si -0.230 -0.689 -0.208", "N 1.512 -1.516 -0.501", "F -0.923 -2.074 -0.839", "N -0.139 0.260 -1.684", "Si 0.462 1.850 -1.913", "O -0.679 0.510 3.071", "P 0.465 -0.153 2.173", "O 0.515 0.634 0.808", "O 1.732 -0.289 2.926", "O -0.182 -1.421 1.523", "H -2.626 -0.139 -0.619", "H -2.490 -0.598 0.957", "H 1.580 -1.859 -1.463", "H 1.699 -2.313 0.116", "H -0.488 -0.201 -2.523", "H -0.269 2.880 -1.124", "H 0.309 2.191 -3.353", "H 1.903 1.998 -1.564", "H -0.357 0.929 3.887", "H 2.282 -0.852 -0.374", "H -2.047 0.918 0.493"], "saddle 6": ["N -2.230 -0.238 -0.973", "Si -0.473 0.002 -0.173", "N -0.300 1.634 -1.170", "F -1.260 0.733 1.105", "N 1.226 0.261 0.591", "Si 1.394 0.744 2.274", "O 1.862 -2.111 0.015", "P 0.440 -2.252 -0.611", "O -0.561 -1.675 0.490", "O 0.132 -3.569 -1.208", "O 0.250 -0.958 -1.529", "H -2.846 0.576 -0.880", "H -2.711 -1.017 -0.513", "H -1.080 1.855 -1.800", "H -0.204 2.443 -0.544", "H 1.839 0.829 -0.003", "H 2.840 0.723 2.610", "H 0.681 -0.236 3.123", "H 0.877 2.109 2.536", "H 1.767 -0.995 0.390", "H 0.540 1.619 -1.760", "H -2.184 -0.476 -1.969"], "intermediate 5": ["N 0.919 1.718 1.364", "Si 0.022 0.431 0.218", "N -1.661 1.016 0.940", "F 0.024 1.617 -0.955", "N -0.967 -0.684 -1.044", "Si -0.080 -1.208 -2.547", "O 1.452 -2.817 0.499", "P 1.544 -1.403 0.983", "O 1.546 -0.325 -0.240", "O 2.609 -1.084 1.988", "O 0.094 -0.828 1.445", "H 0.489 2.649 1.358", "H 1.884 1.849 1.044", "H -2.330 0.244 1.039", "H -2.118 1.731 0.362", "H -1.822 -0.198 -1.344", "H -1.141 -1.588 -3.507", "H 0.690 -0.065 -3.063", "H 0.753 -2.372 -2.214", "H -1.307 -1.519 -0.549", "H -1.576 1.417 1.882", "H 0.977 1.417 2.342"], "saddle 7": ["N -2.639 -0.391 -1.138", "Si -0.982 -0.185 -0.356", "N -0.361 1.427 -1.026", "F -1.542 0.623 0.968", "N 1.969 0.629 0.614", "Si 1.848 0.916 2.326", "O 1.760 -2.324 -0.291", "P 0.306 -2.295 -0.634", "O -0.557 -1.550 0.557", "O -0.358 -3.548 -1.091", "O -0.061 -1.017 -1.578", "H -3.305 0.352 -0.887", "H -3.078 -1.278 -0.851", "H -0.216 1.424 -2.042", "H -0.918 2.250 -0.771", "H 2.667 1.195 0.125", "H 3.132 0.770 3.067", "H 0.877 -0.051 2.883", "H 1.362 2.303 2.534", "H 2.109 -0.352 0.338", "H 0.576 1.524 -0.580", "H -2.590 -0.422 -2.166"]}, "run_times": ["search by a learned potential (OrbMol-v2) plus a model of solvation, 3 runs (14 to 22 atoms): 185 to 1,324 s each on 16 vCPUs (AMD EPYC).", "convergence of saddles, with the descents to their ends, by B3LYP-D4 in C-PCM water, in PySCF, 7 runs (22 atoms): 361 to 680 s each on 8 vCPUs (AMD EPYC).", "relaxation of the lowest candidates by B3LYP-D4 in C-PCM water, in PySCF, 8 runs (15 to 22 atoms): 223 to 548 s each on 8 vCPUs (AMD EPYC, Intel Xeon).", "vibrations by B3LYP-D4 in C-PCM water, in PySCF, 16 runs (14 to 22 atoms): 147 to 889 s each on 16 vCPUs (AMD EPYC, Intel Xeon).", "relaxation of the lowest candidates by B3LYP-D4 in C-PCM water, in PySCF, 3 runs (7 to 14 atoms): 19 to 169 s each on 4 vCPUs (AMD EPYC).", "search by a learned potential (OrbMol-v2) plus a model of solvation, 2 runs (7 to 8 atoms): 22 to 161 s each on 4 vCPUs (AMD EPYC).", "vibrations by B3LYP-D4 in C-PCM water, in PySCF, 2 runs (7 to 8 atoms): 32 to 79 s each on 4 vCPUs (AMD EPYC).", "def2-TZVPD single points in PySCF, in four functionals in SMD water, and in ωB97M-V also in C-PCM and a vacuum, 18 runs (7 to 22 atoms): 45 to 727 s each on 4 vCPUs (AMD EPYC, Intel Xeon)."]}